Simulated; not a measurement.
{"formula": "Ni6Pd5Pt", "space_group": "Immm", "property": "Bader charges", "method": {"name": "r²SCAN, with Bader's analysis of the density", "program": "our DFT code", "known_error": "In our tests on over 100 crystals, our DFT code's and VASP's mean charges of an element differed by 0.01 e in the median, and by about 0.3 e at most, in perchlorates, where our DFT code's match a calculation with all the electrons."}, "notes": ["Sites are numbered by element in the order of the structure's list, and are given only where an element's atoms differ by 0.05 e or more.", "A Bader charge is not an oxidation state: in a salt it's usually smaller, and in an alloy it also counts how the atoms share the space.", "Our own script averages the atoms' charges, and gives any maximum of the density on a bond between two like atoms of a non-metal or metalloid to those atoms.", "Electrons between the atoms, as in an electride, count as an atom's unless the density has a maximum there.", "The values leave out spin–orbit coupling.", "The remaining notes are on the crystal's structure and ground state.", "r²SCAN can give a metal moments that are too large, or that the real one lacks, and can choose the wrong order."], "structure": {"cell": {"a": 3.81, "b": 7.136, "c": 11.423}, "sites": [["Ni", "4g", 0, 0.251, 0], ["Ni", "8l", 0, 0.2495, 0.3339], ["Pd", "2b", 0, 0.5, 0.5], ["Pd", "4i", 0, 0, 0.166], ["Pd", "4j", 0.5, 0, 0.3325], ["Pt", "2c", 0.5, 0.5, 0]], "relaxed_in": "r²SCAN", "starting_structure": "a calculated one from the Alexandria database"}, "values": {"mean_charges_e": {"Ni": 0.3, "Pd": -0.25, "Pt": -0.54}, "charges_of_unlike_sites_e": {"Pd1": -0.26, "Pd2": -0.27, "Pd3": -0.22}, "mean_basin_volumes_Å3": {"Ni": 10.7, "Pd": 14.9, "Pt": 16.9}}, "ground_state": {"method": "r²SCAN", "program": "our DFT code", "energy_above_hull_meV_per_atom": 48, "magnetic_order": "ferromagnetic"}, "run_times": {"this_property": ["Our DFT code, r²SCAN single point with Bader charges (12 atoms, 540 k-points, spin-polarised): 1.8 min on 16 vCPUs (Intel Xeon)."]}}